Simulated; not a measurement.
{"formula": "Pt2ZnIn2", "space_group": "P-3m1", "property": "plasma frequency and Fermi velocity", "method": {"name": "r²SCAN", "program": "The DFT code and BoltzTraP2 26.3.1", "known_error": "In our tests on 28 metals, its plasma frequencies missed the measured ones by 13% in the median and were mostly too high, most of all in the magnets Fe and FeSn, at 1.7 and 2.6 times the measured."}, "notes": ["BoltzTraP2 interpolated the bands from 231 irreducible k-points. The sums over the Fermi surface are at 300 K, without spin–orbit coupling. The plasma frequency is Drude's, unscreened. All electrons are taken to have one mean free path λ, which isn't calculated. Correlations that make electrons heavier are left out."], "values": {"plasma_frequency_eV": 6.34, "rms_fermi_velocity_1e5_m_per_s": 10.1, "resistivity_times_mean_free_path_1e-16_ohm_m2": 12.5, "lowest_plasma_frequency_eV": 5.6, "highest_plasma_frequency_eV": 6.67, "resistivity_times_mean_free_path_along_best_axis_1e-16_ohm_m2": 11.4, "resistivity_times_mean_free_path_along_worst_axis_1e-16_ohm_m2": 15.6}, "structure": {"cell": {"a": 4.384, "c": 5.581}, "sites": [["Pt", "2d", "1/3", "2/3", 0.1542], ["Zn", "1a", 0, 0, 0], ["In", "2d", "1/3", "2/3", 0.6504]], "relaxed_in": "r²SCAN", "starting_structure": "a calculated one from the Alexandria database"}, "ground_state": {"method": "r²SCAN", "program": "dft", "energy_above_hull_meV_per_atom": 30, "magnetic_order": "none"}, "notes_on_the_results": {"notes": ["The plasma frequency is 6.67 eV in the ab plane and 5.60 along c, with a root mean square of 6.34. On their own k-mesh, these sums have 0.28 states per eV and atom at the Fermi level.", "The resistivity times λ is 11.4 × 10⁻¹⁶ Ω m² in the ab plane and 15.6 along c, with a harmonic mean of 12.5."]}, "run_times": {"this_property": ["r²SCAN single point with band energies, 3 runs (5 atoms, 486 k-points): from 12 s (bands at 101 k-points) to 19 s (bands at 320 k-points) on 4 vCPUs (AMD EPYC), summing to 45 s.", "BoltzTraP2, band interpolation and Boltzmann transport, 2 runs (5 atoms, 3 bands): 8 s (231 irreducible k-points) and 9 s (101 irreducible k-points) on 4 vCPUs (AMD EPYC).", "Together these used 4.1 vCPU-minutes."]}}